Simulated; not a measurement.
{"formula": "Cu6TiNbTe8", "space_group": "P-4m2", "property": "relaxed structure and formation energy", "method": {"name": "r²SCAN+rVV10", "program": "dft"}, "notes": ["A learned potential took the relaxation's first steps, and DFT finished it. No distortion of lower symmetry was looked for, except any that an order of spins or orbitals brings, so the crystal may be unstable against one.", "The values with spin–orbit coupling rest on a further run, with no atom moved. All the others leave it out.", "The hull is built from a list of measured and predicted phases of these elements, in the same method. Most of those were relaxed by a learned potential and then loosely by DFT, which in a few left the potential's cell as it was.", "In our tests the cohesive energies of 22 transition metals missed by 0.4 eV per atom on average, and a compound carries its elements' errors in proportion.", "The states at the Fermi level are averaged over about 0.1 eV.", "A label such as Cu1 counts that element's sites, in the structure's order.", "Our list of phases has no other structure of this formula, so none was compared."], "values": {"formation_energy_eV_per_atom": -0.346, "energy_above_hull_meV_per_atom": 8, "cohesive_energy_eV_per_atom": 3.88, "band_gap_eV": 0.0, "states_at_fermi_level_per_eV_per_atom": 0.63, "unenhanced_sommerfeld_coefficient_mJ_per_K2_per_mol_of_atoms": 1.49, "density_g_per_cm3": 6.28, "volume_Å3_per_atom": 25.48, "magnetic_order": "none", "formation_energy_with_spin_orbit_eV_per_atom": -0.341, "band_gap_with_spin_orbit_eV": 0.0, "states_at_fermi_level_with_spin_orbit_per_eV_per_atom": 0.57, "dimensions_of_bonding": 3, "is_polar": false, "nearest_neighbours_Å": {"Cu–Te": 2.58, "Ti–Te": 2.64, "Nb–Te": 2.65}, "neighbours": {"Cu1": "4 Te at 2.59 Å and 2 Nb at 2.94 Å [CuTe₄ tetrahedron, angles 107 to 114°]", "Cu2": "4 Te at 2.58 Å and 2 Ti at 2.94 Å [CuTe₄ tetrahedron]", "Cu3": "4 Te (2 at 2.58 and 2 at 2.59 Å), 1 Ti at 2.93 Å and 1 Nb at 2.95 Å [CuTe₄ tetrahedron, angles 107 to 114°]", "Ti": "4 Te at 2.64 Å and 6 Cu (4 at 2.93 and 2 at 2.94 Å) [TiTe₄ tetrahedron]", "Nb": "4 Te at 2.65 Å and 6 Cu (2 at 2.94 and 4 at 2.95 Å) [NbTe₄ tetrahedron]", "Te1": "3 Cu at 2.59 Å and 1 Nb at 2.65 Å", "Te2": "3 Cu at 2.58 Å and 1 Ti at 2.64 Å"}, "lowest_mixture_of_other_formulas": [{"formula": "Cu3NbTe4", "space_group": "P-43m", "share_of_atoms": 0.5, "formation_energy_eV_per_atom": -0.328, "structure_is_from": "the Materials Project"}, {"formula": "Cu2TiTe3", "space_group": "C2/m", "share_of_atoms": 0.375, "formation_energy_eV_per_atom": -0.485, "structure_is_from": "the Materials Project"}, {"formula": "CuTe", "space_group": "Pmmn", "share_of_atoms": 0.125, "formation_energy_eV_per_atom": -0.069, "structure_is_from": "the Materials Project"}], "energy_above_that_mixture_meV_per_atom": 8}, "structure": {"cell": {"a": 8.322, "c": 5.887}, "sites": [["Cu", "1a", 0, 0, 0], ["Cu", "1b", 0.5, 0.5, 0], ["Cu", "4i", 0.2508, 0.2508, 0.5], ["Ti", "1c", 0.5, 0.5, 0.5], ["Nb", "1d", 0, 0, 0.5], ["Te", "4j", 0.2604, 0, 0.2403], ["Te", "4k", 0.2411, 0.5, 0.2407]], "relaxed_in": "r²SCAN+rVV10", "before_relaxation": {"source": "a guess, made by putting other elements into another crystal's structure, and relaxing or resizing it with learned potentials", "space_group": "P-4m2", "cell": {"a": 8.409, "c": 5.943}, "sites": [["Cu", "1a", 0, 0, 0], ["Cu", "1b", 0.5, 0.5, 0], ["Cu", "4i", 0.2502, 0.2502, 0.5], ["Ti", "1c", 0.5, 0.5, 0.5], ["Nb", "1d", 0, 0, 0.5], ["Te", "4j", 0.2578, 0, 0.243], ["Te", "4k", 0.2444, 0.5, 0.244]]}}, "notes_on_the_results": {"notes": ["Through its 4 Te, Cu1 shares edges with 2 Nb, and corners with 8 Cu (Cu–Te–Cu 107°). Through its 4 Te, Cu2 shares edges with 2 Ti, and corners with 8 Cu (Cu–Te–Cu 107°). Through its 4 Te, Cu3 shares edges with 1 Ti and 1 Nb, and corners with 8 Cu (Cu–Te–Cu 107°). Through its 4 Te, Ti shares edges with 6 Cu. Through its 4 Te, Nb shares edges with 6 Cu.", "The formation energy is relative to fcc Cu, ω-Ti (lower in r²SCAN+rVV10 than its usual form), bcc Nb and trigonal Te.", "The relaxed crystal is itself among the listed phases, one built by analogy with a form of Cu₆TaNbTe₈.", "No lower state came from starting with parallel or opposed spins.", "Its Fermi level lies about 0.2 eV below a gap of about 1.1 eV, with 1 hole between them for every 16 atoms."], "on_the_method": {"known_error": "On compounds with a large volume per atom in our tests, it missed measured formation enthalpies by 0.06 eV per atom and volumes by 1.7% on average. Its competing phases and elements may have used any of our builds. Put on one zero, their energies agreed within 0.13 meV per atom in nine of ten, but about one magnetic run in fifty ended in another state."}}, "run_times": {"relaxation_and_ground_state": ["The learned potential PET-MAD, first guess at the structure, which DFT may not use (16 atoms): 15 s on 4 vCPUs (AMD EPYC).", "r²SCAN+rVV10 single point, 4 runs (16 atoms): from 20 s (72 k-points, light settings) to 34 s (24 k-points, spin-polarised) on 4 vCPUs (Intel Xeon), summing to 1.7 min.", "r²SCAN+rVV10 single point, 8 runs: from 12 s (16 atoms, 72 k-points, spin-polarised, light settings) to 42 s (32 atoms, 48 k-points, spin-polarised, light settings) on 16 vCPUs, summing to 3.7 min.", "r²SCAN+rVV10 relaxation (16 atoms, 175 k-points, 5 steps): 25 s on 16 vCPUs (AMD EPYC).", "r²SCAN+rVV10 single point with band energies (16 atoms, 175 k-points, bands at 77 k-points): 29 s on 16 vCPUs (AMD EPYC).", "r²SCAN+rVV10 single point with density of states (16 atoms, 54 k-points, 432-point k-mesh for the density of states): 18 s on 16 vCPUs (AMD EPYC).", "r²SCAN+rVV10+SOC single point with density of states (16 atoms, 54 k-points, 432-point k-mesh for the density of states): 63 s on 16 vCPUs (AMD EPYC).", "Together these used 1.7 vCPU-hours."]}}